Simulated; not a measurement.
{"formula": "Ag3GaBr2F6", "space_group": "C2/m", "property": "orbital make-up of the electronic states", "method": {"name": "r²SCAN, with Löwdin's projections of the states", "program": "our DFT code", "known_error": "In our tests on 61 crystals, our DFT code and VASP agreed within 0.05 eV on a centre and 1 point on a share nine times in ten, but another choice of orbitals often changes a share by 10 to 60% of itself, and typically moves a centre by 0.1 eV, or by 0.3 for an early metal's d and 0.7 for a metal's p."}, "notes": ["Our DFT code projects the states on free atoms' orbitals, made orthogonal by Löwdin's method, and our own script averages over energy, so counts and shares are approximate.", "A shell's centre is the mean energy of the middle 80% of its filled states, over all its element's atoms, and its marks are the means around their 10% and 90% points. Its count includes its share of the bonds, so a formally empty shell has one too.", "What a shell has below the lowest energy that is counted, as in the 2s bands of N, O and F, is left out, so its count can be short.", "Energies are from the Fermi level, and states are counted down to −12 eV, or −17 for Ga 4s. A shell may have gaps between its marks, so its centre is a mean and needn't be a level. Weight in a distant band can pull a mark far out, and the centre too.", "Densities of states are of both spins, and are converged to about 5%, except beside narrow peaks and in dips. Those at the Fermi level are averaged over about 0.1 eV, so beside a steep edge they take in its tail.", "The rest of the states lies in shells that aren't named, such as most elements' outer s, or in no orbital, as between the atoms. Most metals' empty p shells aren't projected on, so their neighbours' counts and shares take in part of that weight.", "These states are calculated without spin–orbit coupling, which would split Br 4p.", "The remaining notes are on the crystal's structure and ground state.", "Without a U, r²SCAN can turn an insulating oxide or halide with moments into a metal.", "r²SCAN can give a metal moments that are too large, or that the real one lacks, and can choose the wrong order."], "values": {"filled_shells": {"Ag 4d": {"electrons_per_atom": 9.6, "centre_eV": -2.53, "lower_mark_eV": -4.4, "upper_mark_eV": -0.9}, "Ga 4s": {"electrons_per_atom": 0.4, "centre_eV": -6.44, "lower_mark_eV": -6.5, "upper_mark_eV": -5.2}, "Ga 4p": {"electrons_per_atom": 0.5, "centre_eV": -4.43, "lower_mark_eV": -5.1, "upper_mark_eV": -2.0}, "Br 4p": {"electrons_per_atom": 5.2, "centre_eV": -2.59, "lower_mark_eV": -5.0, "upper_mark_eV": -0.4}, "F 2p": {"electrons_per_atom": 5.6, "centre_eV": -3.24, "lower_mark_eV": -5.1, "upper_mark_eV": -1.4}}, "states_at_the_fermi_level_per_eV_per_atom": 0.33, "mean_states_per_eV_per_atom_in_ranges_from_the_fermi_level": {"−1.5 to 0 eV": 0.73, "−0.3 to 0 eV": 0.55, "0 to 0.3 eV": 0.45, "0 to 1.5 eV": 0.11}, "shares_at_the_fermi_level_percent": {"Br 4p": 43, "Ag 4d": 40, "F 2p": 14, "the rest": 3}, "states_at_the_fermi_level_per_eV_per_atom_of_its_element": {"Ag 4d": 0.53, "Ga 4s": 0.002, "Ga 4p": 0.005, "Br 4p": 0.86, "F 2p": 0.093}}, "structure": {"cell": {"a": 12.205, "b": 6.147, "c": 5.25, "beta": 93.12}, "sites": [["Ag", "2a", 0, 0, 0], ["Ag", "4f", 0.25, 0.25, 0.5], ["Ga", "2d", 0, 0.5, 0.5], ["Br", "4i", 0.1964, 0, 0.8661], ["F", "4i", 0.3704, 0, 0.2954], ["F", "8j", 0.0656, 0.2741, 0.3027]], "relaxed_in": "r²SCAN", "starting_structure": "a calculated one from the Alexandria database"}, "ground_state": {"method": "r²SCAN", "program": "our DFT code", "energy_above_hull_meV_per_atom": 54, "magnetic_order": "antiferromagnetic"}, "notes_on_the_results": {"notes": ["Within 1.5 eV of the Fermi level the density of states, per eV and atom and averaged over about 0.1 eV, is highest (1.02) at the lower end of that range. Within 1.5 eV of the Fermi level it is lowest (0.000) at the upper end of that range."]}, "run_times": {"this_property": ["Our DFT code, r²SCAN single point with density of states (24 atoms, 126 k-points, 858-point k-mesh for the density of states, spin-polarised): 18 min on 16 vCPUs (Intel Xeon)."]}}